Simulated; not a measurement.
{"formula": "MgNi3In2", "space_group": "Cmmm", "property": "orbital make-up of the electronic states", "method": {"name": "r²SCAN, with Löwdin's projections of the states", "program": "our DFT code", "known_error": "In our tests on 61 crystals, our DFT code and VASP agreed within 0.05 eV on a centre and 1 point on a share nine times in ten, but another choice of orbitals often changes a share by 10 to 60% of itself, and typically moves a centre by 0.1 eV, or by 0.3 for an early metal's d and 0.7 for a metal's p."}, "notes": ["Our DFT code projects the states on free atoms' orbitals, made orthogonal by Löwdin's method, and our own script averages over energy, so counts and shares are approximate.", "A shell's centre is the mean energy of the middle 80% of its filled states, over all its element's atoms, and its marks are the means around their 10% and 90% points. Its count includes its share of the bonds, so a formally empty shell has one too.", "Energies are from the Fermi level, and states are counted down to −12 eV, or −17 for In 5s and In 5p. A shell may have gaps between its marks, so its centre is a mean and needn't be a level. Weight in a distant band can pull a mark far out, and the centre too.", "Densities of states are of both spins, and are converged to about 5%, except beside narrow peaks and in dips. Those at the Fermi level are averaged over about 0.1 eV, so beside a steep edge they take in its tail.", "The rest of the states lies in shells that aren't named, such as most elements' outer s, or in no orbital, as between the atoms. Most metals' empty p shells aren't projected on, so their neighbours' counts and shares take in part of that weight.", "These states are calculated without spin–orbit coupling, which would split In 5p."], "structure": {"cell": {"a": 4.299, "b": 12.96, "c": 3.158}, "sites": [["Mg", "2a", 0, 0, 0], ["Ni", "2c", 0.5, 0, 0.5], ["Ni", "4j", 0, 0.1707, 0.5], ["In", "4i", 0, 0.3385, 0]], "relaxed_in": "r²SCAN", "starting_structure": "a calculated one from the Alexandria database"}, "values": {"filled_shells": {"Ni 3d": {"electrons_per_atom": 9.0, "centre_eV": -1.68, "lower_mark_eV": -2.8, "upper_mark_eV": -0.8}, "In 5s": {"electrons_per_atom": 1.2, "centre_eV": -6.57, "lower_mark_eV": -9.4, "upper_mark_eV": -3.3}, "In 5p": {"electrons_per_atom": 2.6, "centre_eV": -3.83, "lower_mark_eV": -7.6, "upper_mark_eV": -1.1}}, "states_at_the_fermi_level_per_eV_per_atom": 0.51, "mean_states_per_eV_per_atom_in_ranges_from_the_fermi_level": {"−1.5 to 0 eV": 1.47, "−0.3 to 0 eV": 0.66, "0 to 0.3 eV": 0.42, "0 to 1.5 eV": 0.3}, "shares_at_the_fermi_level_percent": {"Ni 3d": 62, "In 5p": 20, "In 5s": 4, "the rest": 14}, "states_at_the_fermi_level_per_eV_per_atom_of_its_element": {"Ni 3d": 0.63, "In 5s": 0.056, "In 5p": 0.31}}, "ground_state": {"method": "r²SCAN", "program": "our DFT code", "energy_above_hull_meV_per_atom": 55, "magnetic_order": "none"}, "notes_on_the_results": {"notes": ["Within 1.5 eV of the Fermi level the density of states, per eV and atom and averaged over about 0.1 eV, is highest (3.95) at −1.35 eV. It stays above half of that from −1.88 to −1.12 eV, which reaches beyond those 1.5 eV. Within 1.5 eV of the Fermi level it is lowest (0.21) at the upper end of that range."]}, "run_times": {"this_property": ["Our DFT code, r²SCAN single point with density of states (6 atoms, 891 k-points, 5,376-point k-mesh for the density of states): 23 s on 16 vCPUs (AMD EPYC)."]}}